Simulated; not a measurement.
{"formula": "CrPd14Bi", "space_group": "P4/mmm", "property": "electric field gradients and quadrupole couplings", "method": {"name": "r²SCAN", "program": "our DFT code", "known_error": "In our tests on 74 crystals, none a known magnet or with a U, 83 quadrupole couplings lay typically 10% from the measured ones, but small ones can be far off, and in four salts with nearly degenerate d orbitals Fe's Mössbauer splittings were mostly 1.6 to 3 times too large."}, "notes": ["The gradients are for atoms at rest. Vzz is the tensor's principal value of largest size. A coupling is the size of eQVzz/h, for the isotope's tabulated quadrupole moment Q (Stone, IAEA, INDC(NDS)-0833, 2021, and for Bi arXiv:2503.19488). A site's number counts its element's sites in the structure's order. The gradients are calculated with harder PAW data than usual, which can change the gradients at elements other than Bi by about a tenth.", "Spin–orbit coupling is left out, which can move the gradients at and beside Bi. In our tests it moved some heavy elements' by next to nothing, and Bi's in Bi₂Se₃ by over half.", "The gradients are those of the magnetic state, whose order, uneven filling of the orbitals or slight distortion can give a site a gradient or an asymmetry that the structure's symmetry forbids. Where it makes a site's atoms differ, the largest is given. An NQR line leaves out the hyperfine field of that order, which would split it.", "The remaining notes are on the crystal's structure and ground state.", "r²SCAN puts the magnetic metals Cr, Fe and Co too low in energy beside many of their compounds, so one that has been made can seem unstable, most of all where that element is among its competing phases.", "r²SCAN can give a metal moments that are too large, or that the real one lacks, and can choose the wrong order."], "caution": "Some of these results are doubtful; see the notes after them.", "values": {"sites": {"Cr": {"Vzz_1e21_V_per_m2": 1.06, "asymmetry": 0.0, "isotope": "53Cr", "quadrupole_coupling_size_MHz": 3.85, "highest_NQR_line_MHz": 1.92}, "Pd1": {"Vzz_1e21_V_per_m2": -2.37, "asymmetry": 0.0, "isotope": "105Pd", "quadrupole_coupling_size_MHz": 37.8, "highest_NQR_line_MHz": 11.3}, "Pd2": {"Vzz_1e21_V_per_m2": -3.61, "asymmetry": 0.0, "isotope": "105Pd", "quadrupole_coupling_size_MHz": 57.5, "highest_NQR_line_MHz": 17.3}, "Pd3": {"Vzz_1e21_V_per_m2": -1.4, "asymmetry": 0.63, "isotope": "105Pd", "quadrupole_coupling_size_MHz": 22.4, "highest_NQR_line_MHz": 6.3}, "Pd4": {"Vzz_1e21_V_per_m2": -5.14, "asymmetry": 0.72, "isotope": "105Pd", "quadrupole_coupling_size_MHz": 82.1, "highest_NQR_line_MHz": 22.7}, "Pd5": {"Vzz_1e21_V_per_m2": -2.39, "asymmetry": 0.66, "isotope": "105Pd", "quadrupole_coupling_size_MHz": 38.2, "highest_NQR_line_MHz": 10.7}, "Bi": {"Vzz_1e21_V_per_m2": -5.34, "asymmetry": 0.0, "Vzz_axis": "along c", "isotope": "209Bi", "quadrupole_coupling_size_MHz": 54.5, "highest_NQR_line_MHz": 9.09}}}, "structure": {"cell": {"a": 5.61, "c": 7.838}, "sites": [["Cr", "1a", 0, 0, 0], ["Pd", "1b", 0, 0, 0.5], ["Pd", "1d", 0.5, 0.5, 0.5], ["Pd", "2e", 0, 0.5, 0.5], ["Pd", "2f", 0, 0.5, 0], ["Pd", "8r", 0.2458, 0.2458, 0.2516], ["Bi", "1c", 0.5, 0.5, 0]], "relaxed_in": "r²SCAN", "starting_structure": "a calculated one from the Alexandria database"}, "ground_state": {"method": "r²SCAN", "program": "our DFT code", "energy_above_hull_meV_per_atom": 25, "magnetic_order": "ferromagnetic", "kind_of_order_is_decided_in_this_method": false}, "notes_on_the_results": {"notes": ["By Löwdin's projections, Bi's p orbital along the axis of Vzz holds 1.02 electrons, and the two across it 1.00 each on average. These counts move charge from anions to cations, so they compare only between sites with like neighbours, and to about 0.03 electron. In our tests an imbalance of under 0.2 electron followed the gradient poorly.", "The gradient at Pd1, Pd2, Pd3, Pd4 and Pd5 is what is left of large parts that cancel. In our repeats of gradients over 0.3 × 10²¹ V/m² that passed our other checks, our DFT code's and VASP's sizes differed by over a quarter at 3 of 36 sites of Pd and 12 of 55 of Pt.", "At Cr, Pd1, Pd2, Pd3, Pd4 and Pd5, a coarser mesh of k-points may change the gradient by up to a quarter, or by 0.04 × 10²¹ V/m² where it is small.", "The remaining notes are on the crystal's structure and ground state.", "The magnetic order is undecided, since the lowest states are too close to rank with confidence."]}, "run_times": {"this_property": ["Our DFT code, r²SCAN single point with electric field gradients, 2 runs (16 atoms, spin-polarised, 800 eV cutoff): 2.0 min (392 k-points) and 2.4 min (768 k-points) on 16 vCPUs (Intel Xeon).", "Our DFT code, r²SCAN single point (16 atoms, 864 k-points, spin-polarised): 4.4 min on 16 vCPUs (Intel Xeon).", "Together these used 2.3 vCPU-hours."]}}